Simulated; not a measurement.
{"formula": "Sr6ZnRu2O12", "space_group": "C2/m", "property": "magnetic ground state among collinear orders", "method": {"name": "r²SCAN", "program": "dft", "known_error": "On insulators without a U in our tests, it told rightly whether a magnet has a net moment or is an antiferromagnet in 124 of 135, missed measured ordered moments by 0.4 μB on average, and gave an order to 9 of 22 that really have none. Its competing phases and elements may have used one too. Put on one zero, their energies agreed within 0.13 meV per atom in nine of ten, but about one magnetic run in fifty ended in another state."}, "notes": ["The moments are spins alone, and a site's is that within a sphere whose radius is about 0.4 of its atom's shortest bond. That holds only a third to three quarters of a 4d or 5d ion's spin.", "A label such as O3 counts that element's sites, in the structure's order."], "caution": "Some of these results are doubtful; see the notes after them.", "values": {"magnetic_order": "antiferromagnetic", "kind_of_order_is_decided_in_this_method": true, "net_moment_μB_per_formula_unit": 0.0, "site_moments_μB": {"Ru": [1.42, -1.42], "O3": [0.08, -0.08], "O4": [0.1, -0.1], "O5": [0.16, -0.16]}, "list_of_orders": [{"order": "the ground state's order (spins opposed in all of the Ru–Ru pairs at 3.97 Å, all at 5.54 Å, none at 5.58 Å, all at 6.83 Å and none at 6.85 Å)", "energy_meV_per_magnetic_atom": -90}, {"order": "spins opposed in all of the Ru–Ru pairs at 3.97 Å, all at 5.54 Å, none at 5.58 Å, none at 6.83 Å and all at 6.85 Å", "energy_meV_per_magnetic_atom": -90}, {"order": "spins opposed in all of the Ru–Ru pairs at 3.97 Å, none at 5.54 Å, none at 5.58 Å, all at 6.83 Å and all at 6.85 Å", "energy_meV_per_magnetic_atom": -84}, {"order": "spins opposed in all of the Ru–Ru pairs at 3.97 Å, none at 5.54 Å, none at 5.58 Å, none at 6.83 Å and none at 6.85 Å", "energy_meV_per_magnetic_atom": -84}, {"order": "parallel spins", "energy_meV_per_magnetic_atom": 0}]}, "structure": {"cell": {"a": 16.658, "b": 5.558, "c": 6.867, "beta": 113.82}, "sites": [["Sr", "4i", 0.1126, 0, 0.7093], ["Sr", "4i", 0.2079, 0, 0.2901], ["Sr", "4i", 0.4516, 0, 0.7136], ["Zn", "2a", 0, 0, 0], ["Ru", "4i", 0.3331, 0, 0.0012], ["O", "4e", 0.25, 0.25, 0], ["O", "4i", 0.0559, 0, 0.3294], ["O", "4i", 0.2799, 0, 0.6825], ["O", "4i", 0.385, 0, 0.3173], ["O", "8j", 0.0872, 0.2609, 0]], "relaxed_in": "r²SCAN", "starting_structure": "a calculated one from the Materials Project"}, "ground_state": {"method": "r²SCAN", "program": "dft", "energy_above_hull_meV_per_atom": 0}, "notes_on_the_results": {"notes": ["By their coarse meshes of k-points, the list's energies can be several meV off.", "Spins are opposed in all of the Ru–Ru pairs at 3.92 Å and in 1/3 at 5.56 Å. The spins form alternating (100) layers, 2.5 to 5.1 Å apart. The pairs that O bridges at over 140° are Ru–O–Ru at 3.92 Å (180°), all opposed.", "This is the lowest state found from 13 collinear starts. The list's distances and energies, per Ru, are from rougher runs with fewer k-points, on the structure relaxed from parallel spins. With the two compared states relaxed and with the full k-points, this state lies 102 meV per Ru below parallel spins. The list leaves out further states, from −55 up.", "Without a U, the gap in r²SCAN of a compound with moments on an open d shell can be several times too narrow.", "The ground state leaves out spin–orbit coupling, which is strong on Ru, and can change or remove the moments, and with them the order and any gap."]}}